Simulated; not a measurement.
{"formula": "NpSe4Cl6", "space_group": "P-1", "property": "relaxed structure and formation energy", "method": {"name": "r²SCAN+rVV10", "program": "dft", "known_error": "On compounds of Pa to Cm in our tests, with or without rVV10, it missed over 50 measured formation enthalpies by 0.07 to 0.08 eV per atom and 147 volumes by 2.2% on average."}, "notes": ["The values with spin–orbit coupling rest on a further run, with no atom moved and the spins started along c. All the others leave it out. With Pa to Cm we haven't tested the coupling's effect on the formation energy against measurement, and it can differ much between functionals and between programs.", "The hull is built from a list of measured and predicted phases of these elements, in the same method. Most of those were relaxed by a learned potential and then loosely by DFT, which in a few left the potential's cell as it was.", "In our tests the cohesive energies of Th to Cm missed by up to 1 eV per atom.", "The cohesive energy is relative to free atoms, and not to free molecules.", "A label such as Se1 counts that element's sites, in the structure's order.", "The formation energy is relative to α-Np, trigonal Se and Cl₂ molecules.", "Our list of phases has no other structure of this formula, so none was compared.", "A partly filled 5f shell has several states in r²SCAN, and a calculation can end in one that is up to 0.1 eV per atom above the lowest, with another gap and another ranking of the magnetic orders.", "The moments on neptunium are the spins alone, without the orbital moment, which opposes the spin and is usually as large or larger. The real moments on neptunium, and their order, may be quite different, or they may vanish.", "Neptunium has no stable isotope, so this crystal is radioactive.", "With spin–orbit coupling a gap in r²SCAN+rVV10 is usually too narrow, so it needn't be nearer the real one than the gap without.", "r²SCAN+rVV10 can choose the wrong magnetic order, or give one to a crystal that really has none."], "caution": "Some of these results are doubtful; see the notes after them.", "values": {"formation_energy_eV_per_atom": -1.13, "energy_above_hull_meV_per_atom": 0, "cohesive_energy_eV_per_atom": 3.28, "band_gap_eV": 0.75, "gap_is_direct": false, "least_direct_gap_eV": 0.8, "density_g_per_cm3": 3.97, "volume_Å3_per_atom": 29.12, "magnetic_order": "ferromagnetic", "kind_of_order_is_decided_in_this_method": false, "net_moment_μB_per_formula_unit": 3.0, "formation_energy_with_spin_orbit_eV_per_atom": -1.129, "band_gap_with_spin_orbit_eV": 0.61, "dimensions_of_bonding": 0, "is_polar": false, "nearest_neighbours_Å": {"Se–Se": 2.31, "Np–Cl": 2.55}, "neighbours": {"Np": "6 Cl (2 at 2.55, 2 at 2.63 and 2 at 2.64 Å) [NpCl₆ octahedron]", "Se1": "2 Se at 2.31 Å (90° apart)", "Se2": "2 Se at 2.31 Å (90° apart)", "Cl1": "1 Np at 2.63 Å", "Cl2": "1 Np at 2.55 Å", "Cl3": "1 Np at 2.64 Å"}, "lowest_mixture_of_other_formulas": [{"formula": "Se3Cl2", "space_group": "P2_1/c", "share_of_atoms": 0.455, "formation_energy_eV_per_atom": -0.272, "structure_is_by_analogy": true}, {"formula": "NpCl4", "space_group": "I4_1/a", "share_of_atoms": 0.455, "formation_energy_eV_per_atom": -2.186, "structure_is_by_analogy": true}, {"formula": "Se", "share_of_atoms": 0.091}], "energy_above_that_mixture_meV_per_atom": -13}, "structure": {"cell": {"a": 7.297, "b": 7.206, "c": 8.131, "alpha": 96.93, "beta": 111.27, "gamma": 119.94}, "sites": [["Np", "1a", 0, 0, 0], ["Se", "2i", 0.1379, 0.762, 0.5026], ["Se", "2i", 0.2389, 0.5822, 0.6969], ["Cl", "2i", 0.2188, 0.1921, 0.8105], ["Cl", "2i", 0.2678, 0.3949, 0.2666], ["Cl", "2i", 0.3263, 0.9193, 0.1535]], "relaxed_in": "r²SCAN+rVV10", "before_relaxation": {"source": "a guess, made by putting other elements into another crystal's structure, and relaxing or resizing it with learned potentials", "space_group": "P-1", "cell": {"a": 7.589, "b": 7.737, "c": 8.28, "alpha": 95.33, "beta": 112.25, "gamma": 118.65}, "sites": [["Np", "1a", 0, 0, 0], ["Se", "2i", 0.1477, 0.7399, 0.5035], ["Se", "2i", 0.2288, 0.5448, 0.6762], ["Cl", "2i", 0.1772, 0.1616, 0.798], ["Cl", "2i", 0.199, 0.3632, 0.2124], ["Cl", "2i", 0.3546, 0.9869, 0.1906]]}}, "notes_on_the_results": {"notes": ["DFT reaches this structure both by itself and after a learned potential has taken the relaxation's first steps. No distortion of lower symmetry was looked for, except any that an order of spins or orbitals brings, so the crystal may be unstable against one.", "Another state ties with parallel spins, which are shown by convention.", "The crystal's relaxation moved far from the starting structure.", "The strongest bonds, judged by their lengths, form separate NpCl₆ and Se₄ groups, and the shortest contact between those is Se–Cl at 3.01 Å.", "The NpCl₄ in the mixture lies 5 meV per atom below a measured form, which is in space group I4_1/amd (COD 4031207).", "The magnetic order is undecided, since the lowest states are too close to rank with confidence. The spins lie 7.2 Å or more apart and hardly couple, so they would be paramagnetic at all but the lowest temperatures.", "The gap depends on the order: in r²SCAN+rVV10 and on the same k-points, another state, with opposed spins and no net moment, has a gap that is 0.05 eV wider.", "The band gap is indirect, from the zone-boundary point k = (0.5, −0.5, 0) to the zone-boundary point k = (0.5, 0, 0). Both edges of the gap belong to the majority spin. The least direct gap within one spin lies at the zone-boundary point k = (0.5, −0.5, 0). r²SCAN puts the filled 5f levels of neptunium too high and the empty ones too low, so the real gap may be much wider than r²SCAN's, as it was by 1.5 to 2 eV in our tests of three dioxides. Here k is in the reciprocal axes of the conventional cell."]}, "run_times": {"relaxation_and_ground_state": ["The learned potential PET-OMat, first guess at the structure, which DFT may not use (11 atoms): 10 s on 4 vCPUs (AMD EPYC).", "r²SCAN+rVV10 single point, 22 runs (spin-polarised): from 78 s (11 atoms, 60 k-points, light settings) to 9.6 min (11 atoms, 192 k-points) on 16 vCPUs, summing to 68 min.", "r²SCAN+rVV10 single point (11 atoms, 48 k-points, light settings): 80 s on 4 vCPUs (Intel Xeon).", "r²SCAN+rVV10 relaxation, 8 runs (spin-polarised): from 81 s (11 atoms, 4×4×4 k-mesh, 2 steps) to 21 min (11 atoms, 48 k-points, 20 steps) on 16 vCPUs, summing to 51 min.", "r²SCAN+rVV10 single point with band energies, 3 runs (11 atoms, spin-polarised): from 3.2 min (150 k-points, bands at 21 k-points) to 7.5 min (150 k-points, bands at 198 k-points) on 16 vCPUs, summing to 16 min.", "r²SCAN+rVV10+SOC single point with band energies, 2 runs (11 atoms, 48 k-points): 6.3 min (bands at 19 k-points) and 16 min (with a search for the band edges over many further k-points) on 16 vCPUs (Intel Xeon).", "Together these used 42 vCPU-hours."]}}